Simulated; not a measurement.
{"formula": "K2Cu2HgBr6", "space_group": "C2/m", "property": "band gap", "method": {"name": "HSE06, without phonons or spin–orbit coupling, but for the values that name the coupling", "program": "dft", "known_error": "In our tests on 80 compounds of Cu or Ag, HSE06 missed the measured gap by 0.35 eV on average, and was usually too narrow."}, "notes": ["The change that spin–orbit coupling makes to the gap is from HSE06 made self-consistent with it.", "The remaining notes are on the crystal's structure and ground state.", "r²SCAN binds monovalent Cu in halides too weakly against divalent Cu and the metal, by 0.3 to 0.5 eV for each Cu atom in our tests against measurement. So it makes the real CuCl, CuBr and CuI unstable, and halides with less Cu too stable."], "structure": {"cell": {"a": 13.463, "b": 7.535, "c": 7.49, "beta": 120.53}, "sites": [["K", "4i", 0.2387, 0, 0.7101], ["Cu", "4i", 0.45, 0, 0.3006], ["Hg", "2a", 0, 0, 0], ["Br", "4i", 0.2499, 0, 0.1507], ["Br", "8j", 0.0586, 0.2495, 0.3106]], "relaxed_in": "r²SCAN+rVV10", "starting_structure": "a calculated one from the Alexandria database"}, "values": {"band_gap_eV": 1.26, "gap_type": "direct", "valence_top_at": "Γ", "conduction_bottom_at": "Γ", "least_direct_gap_eV": 1.26, "band_gap_with_spin_orbit_eV": 1.25, "least_direct_gap_with_spin_orbit_eV": 1.25}, "ground_state": {"method": "r²SCAN+rVV10", "program": "dft", "energy_above_hull_meV_per_atom": 60, "band_gap_eV": 0.39, "band_gap_with_spin_orbit_eV": 0.39, "magnetic_order": "none"}, "notes_on_the_results": {"notes": ["The coupling changes the ground state's gap by at most a third, and on average narrows its direct gaps by under a third of the least one, so the bands are taken not to be inverted by it."]}, "run_times": {"this_property": ["HSE06 single point with band energies, 3 runs (11 atoms): from 11 s (16 k-points, bands at 3 k-points) to 30 s (48 k-points, bands at 2 k-points) on 16 vCPUs, summing to 67 s.", "HSE06+SOC single point (11 atoms, 32 k-points): 1.9 min on 16 vCPUs (Intel Xeon).", "Together these used 49 vCPU-minutes."]}}